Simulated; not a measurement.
{"formula": "CaAg2Te2", "space_group": "P-3m1", "property": "band gap", "method": {"name": "HSE06, without phonons or spin–orbit coupling, but for the values that name the coupling", "program": "dft", "known_error": "In our tests on 80 compounds of Cu or Ag, HSE06 missed the measured gap by 0.35 eV on average, and was usually too narrow."}, "notes": ["The change that spin–orbit coupling makes to the gap is from HSE06 made self-consistent with it."], "values": {"band_gap_eV": 1.83, "gap_type": "direct", "valence_top_at": "Γ", "conduction_bottom_at": "Γ", "least_direct_gap_eV": 1.83, "band_gap_with_spin_orbit_eV": 1.56, "least_direct_gap_with_spin_orbit_eV": 1.56}, "structure": {"cell": {"a": 4.551, "c": 7.538}, "sites": [["Ag", "2d", "1/3", "2/3", 0.392], ["Ca", "1a", 0, 0, 0], ["Te", "2d", "1/3", "2/3", 0.7676]], "relaxed_in": "r²SCAN+rVV10", "starting_structure": "a calculated one from the Alexandria database"}, "ground_state": {"method": "r²SCAN+rVV10", "program": "dft", "energy_above_hull_meV_per_atom": 23, "band_gap_eV": 1.46, "band_gap_with_spin_orbit_eV": 1.23, "magnetic_order": "none"}, "run_times": {"this_property": ["HSE06 single point with band energies (5 atoms, 144 k-points, bands at 1 k-point): 15 s on 16 vCPUs (AMD EPYC).", "HSE06 single point (5 atoms, 36 k-points): 4 s on 16 vCPUs (AMD EPYC).", "HSE06+SOC single point (5 atoms, 36 k-points): 16 s on 16 vCPUs (AMD EPYC 9R45).", "Together these used 9.3 vCPU-minutes."]}}